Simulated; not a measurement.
{"compound": "Ga2(NHtBu)2Cl4", "formula": "C8H20Cl4Ga2N2", "g_per_mol": 425.5, "ligands_with_charges_guessed_from_their_bond_lengths": {"NHtBu": "CC(C)(C)[NH-], bound by 1 N to 2 metal atoms", "Cl": "[Cl-], bound by 1 Cl"}, "crystal": "The start is a measured structure (at 173 K, Tristram Chivers et al., 2003, doi:10.1021/ic0206286; COD 4313358). As it's used here, it's in P2_1/c and is made of molecules, with 2 C8H20Cl4Ga2N2 in a primitive cell.", "method": "Plane-wave PAW DFT in VASP 6.6.1, at 520 eV, without spin–orbit coupling. rev-vdW-DF2 relaxed the crystal, with its cell and in its starting symmetry unless a mode at Γ proved clearly unstable, and the free molecule. r²SCAN-D4, r²SCAN+rVV10 and, in all but the dearest crystals, PBE0-D4 are single points on those structures. The compound is taken to stay this crystal and to evaporate whole: melting, other crystal forms, the loss of a ligand and decomposition weren't calculated, so a value doesn't show that it can be sublimed. Each molecule is in a cube that keeps it over 9 Å from its images, with a dipole correction. The crystal's k-mesh is 3×2×2 for its energies, in a primitive cell of 6.4×10.6×11.8 Å. PBE0's exact exchange is cut off at 7 Å in both phases. No other size of molecule was tried in the vapour. Every method shares rev-vdW-DF2's harmonic vibrations. The crystal has no thermal expansion or disorder, which overstates the entropy of sublimation and the pressure. The gas is ideal, with one conformer and any mirror image. Above its melting point the real pressure is the liquid's, which is lower. The vibrations come from finite differences, of 0.007 Å in the gas and 0.015 Å in the crystal, in a cell of 144 atoms at one k-point, with Phonopy and no dipole–dipole correction. Imaginary modes count as real, and none as under 8 cm⁻¹. By our own approximation, each group that can turn has a weak further spring, so that its entropy tends to a free rotor's and doesn't grow without limit.", "known_errors": ["In a check against measurements, rev-vdW-DF2 met our marks for enthalpies and temperatures, but missed our mark for changes between like compounds. They're mostly halides, carbonyls, cyclopentadienyls and β-diketonates, with no amide or alkoxide. Some vibrations, single points and gases' shapes were redone after its first scores.", "On 69 measured crystals the enthalpy's mean error was 13% in rev-vdW-DF2, 13% in r²SCAN-D4, 19% in r²SCAN+rVV10 and 11% in PBE0-D4, with biases of +8%, +3%, +17% and +3%. Part of that is the measurements', as two of one compound differ by 13% on average, in the 39 that have several. In rev-vdW-DF2 the change between 92 like pairs was off by 14 kJ/mol (81% of its mean size), with the right sign in 40 of the 53 changes of 10 kJ/mol or more.", "On 29, the kelvins at which a measured pressure is reached were off by 8%, 12%, 8% and 12%, in that order of methods, and the pressures by a mean 1.0, 1.6, 1.0 and 1.7 powers of ten. For the 16 metal-organics, hypothetical packings included, log10 of the calculated pressure over the measured one averaged +1.2, +1.9, +0.1 and +2.4, and 9 M(acac)3's entropies of sublimation were 12 to 20% too high, which r²SCAN+rVV10's high enthalpies offset.", "Hypothetical packings were off by 24% in 25 enthalpies and 15% in 6 temperatures, in rev-vdW-DF2. The worst temperature, ZrBr4's, was off by -44%.", "A second DFT program, our DFT code, repeated 44 early crystals' static energies on the same structures. It differed by a mean 1.5% in r²SCAN+rVV10, but was always lower in rev-vdW-DF2: by 4 to 7% for compounds with carbon, and by up to 18% for halides.", "In small crystals, 680 eV (six tested) or finer grids (five) moved the static energies by 0.6% at most. Another 3 Å on the least vacuum and the mesh's least repeat (eleven) moved them by up to 0.3%, or 2% in SbI3. A larger cell for the vibrations moved six crystals' entropies by up to 1.6%, and their lowest optical modes by up to 7%, but in 39 whose first cell had forces of over 0.04 eV/Å it moved the entropy by up to 6%, and in 17 of those a low mode by 10 to 58%. ", "For a random 30 early molecules of over 35 atoms, a longer search of the gas's shapes, from another seed, gained at most 0.6 kJ/mol (0.3% of the static energy). "], "spin": {"net_unpaired_electrons": "0", "about": "No other spin of the crystal's own molecule was calculated. The monomer's spin was chosen separately."}, "sublimation": [{"change": "Ga2(NHtBu)2Cl4, crystal → Ga2(NHtBu)2Cl4, gas", "static_energy_kJ_per_mol": {"rev-vdW-DF2": 122.7, "r²SCAN-D4": 112.7, "r²SCAN+rVV10": 125.7, "PBE0-D4": 116.7, "range": "13.0 kJ/mol, 11% of their mean size"}, "enthalpy_at_298_K_kJ_per_mol": {"rev-vdW-DF2": 119.0, "r²SCAN-D4": 109.0, "r²SCAN+rVV10": 121.9, "PBE0-D4": 112.9, "range": "12.9 kJ/mol, 11% of their mean size"}, "entropy_at_298_K_and_1_bar_J_per_mol_K": 225, "zero_point_change_kJ_per_mol": -1.5}, {"change": "1/2 Ga2(NHtBu)2Cl4, crystal → GaC4Cl2H10N (the monomer), gas", "static_energy_kJ_per_mol": {"rev-vdW-DF2": 176.3, "r²SCAN-D4": 182.5, "r²SCAN+rVV10": 191.3, "PBE0-D4": 185.0, "range": "15.0 kJ/mol, 8% of their mean size"}, "enthalpy_at_298_K_kJ_per_mol": {"rev-vdW-DF2": 169.6, "r²SCAN-D4": 175.7, "r²SCAN+rVV10": 184.6, "PBE0-D4": 178.3, "range": "15.0 kJ/mol, 8% of their mean size"}, "entropy_at_298_K_and_1_bar_J_per_mol_K": 228, "zero_point_change_kJ_per_mol": -6.2}], "vapour_pressure_over_the_crystal": {"°C": [25, 100, 150, 200], "log10_Pa": {"r²SCAN-D4": [-2.3, 1.5, 3.3, 4.6], "r²SCAN+rVV10": [-4.6, -0.3, 1.7, 3.2], "PBE0-D4": [-3.0, 0.9, 2.8, 4.2]}, "K_at_which_it_is_133_Pa_(1_Torr)": {"rev-vdW-DF2": 426, "r²SCAN-D4": 390, "r²SCAN+rVV10": 437, "PBE0-D4": 404, "range": "47 K, 11% of their mean size"}, "share_of_the_molecules_there": {"Ga2(NHtBu)2Cl4": {"rev-vdW-DF2": 1.0, "r²SCAN-D4": 1.0, "r²SCAN+rVV10": 1.0, "PBE0-D4": 1.0}, "GaC4Cl2H10N (the monomer)": {"rev-vdW-DF2": 9.9e-07, "r²SCAN-D4": 1.7e-09, "r²SCAN+rVV10": 5e-08, "PBE0-D4": 5.5e-09}}}, "parts_of_the_first_static_energy_kJ_per_mol": {"parting_the_rigid_molecules_in_rev-vdW-DF2": 127.2, "their_relaxing_in_the_gas_in_rev-vdW-DF2": -4.5, "the_D4_term_of_r²SCAN-D4": 68.4, "the_D4_term_of_PBE0-D4": 116.8}, "in_rev-vdW-DF2": {"mean_bonds_Å": {"measured": {"Ga–Cl": 2.152, "Ga–N": 1.978}, "relaxed_crystal": {"Ga–Cl": 2.178, "Ga–N": 1.998}, "gas": {"Ga–Cl": 2.165, "Ga–N": 2.005}}, "crystal": {"density_g_per_cm3": 1.768, "short_contacts_between_molecules_Å": {"Cl···H": 2.51, "H···H": 2.27, "C···H": 2.99}, "lowest_optical_modes_at_Γ_cm-1": "38 41 43 43 47 49 52 56 58 60 61 66", "space_group": "P2_1/c", "hall_symbol": "-P 2ybc", "cell_Å_and_degrees": [6.43, 11.758, 11.781, 90.0, 116.155, 90.0], "fractional_sites": "Ga 0.4136 0.6123 0.0071; Cl 0.1548 0.6496 0.0753; Cl 0.5163 0.7682 0.9473; N 0.6926 0.5192 0.1124; C 0.9992 0.4240 0.2955; C 0.6128 0.4635 0.2934; C 0.8832 0.6251 0.3116; C 0.7962 0.5074 0.2549; H 0.1256 0.4516 0.2614; H 0.9383 0.3379 0.2593; H 0.0904 0.4183 0.3993; H 0.4717 0.5255 0.2702; H 0.6918 0.4491 0.3964; H 0.5396 0.3818 0.2473; H 0.7417 0.6881 0.2779; H 0.0215 0.6547 0.2876; H 0.9556 0.6222 0.4154; H 0.8222 0.5549 0.0941"}, "gas": {"Ga2(NHtBu)2Cl4": {"search": "The learned potential OrbMol-v2 relaxed 16 shaken starts, with any groups turned, and no other isomer tried. DFT relaxed the shape that it has in the crystal's start, and the potential's lowest. They ended within 0.3 kJ/mol.", "ligand_atoms_at_bonding_distance": "Ga has 2 Cl and 2 N (×2)", "dipole_D": 0.0, "symmetry_within_0.3_Å": {"symmetry_number": 2}, "lowest_modes_cm-1": "10 43 47 64 77 82 88 96 98 107 116 120", "structure_Å": "Ga 1.213 -0.761 -0.260; Ga -1.213 0.761 0.260; Cl 2.742 -0.078 -1.632; Cl 1.621 -2.660 0.697; Cl -2.742 0.078 1.632; Cl -1.621 2.660 -0.697; N 0.568 0.512 1.148; N -0.568 -0.512 -1.148; C 0.543 2.305 2.830; C 1.794 2.628 0.674; C 2.642 0.988 2.380; C -0.543 -2.305 -2.830; C -1.794 -2.628 -0.674; C -2.642 -0.988 -2.380; C 1.394 1.622 1.754; C -1.394 -1.622 -1.754; H 0.221 1.585 3.601; H -0.356 2.767 2.390; H 1.122 3.098 3.326; H 2.402 2.156 -0.110; H 2.395 3.428 1.133; H 0.912 3.090 0.209; H 3.262 0.496 1.614; H 2.369 0.237 3.140; H 3.255 1.759 2.869; H -0.221 -1.585 -3.601; H 0.356 -2.767 -2.390; H -1.122 -3.098 -3.326; H -2.402 -2.156 0.110; H -2.395 -3.428 -1.133; H -0.912 -3.090 -0.209; H -3.262 -0.496 -1.614; H -2.369 -0.237 -3.140; H -3.255 -1.759 -2.868; H 0.338 -0.121 1.931; H -0.338 0.121 -1.931"}, "GaC4Cl2H10N (the monomer)": {"search": "The learned potential OrbMol-v2 relaxed 32 shaken starts, with its groups turned and its ligands swung about the metal. DFT relaxed the shape that it has in the crystal's start, and the potential's lowest. The first ended lower, by 0.3 kJ/mol.", "net_unpaired_electrons": 0, "ligand_atoms_at_bonding_distance": "Ga has 2 Cl and 1 N", "dipole_D": 3.32, "symmetry_within_0.3_Å": {"symmetry_number": 1, "is_chiral": true}, "lowest_modes_cm-1": "24 60 79 120 130 163 228 273 284 288 334 346", "structure_Å": "Ga 0.589 0.142 0.289; Cl 0.699 2.069 -0.620; Cl 2.183 -0.395 1.607; N -0.682 -1.094 -0.042; C -2.627 -2.322 -0.808; C -1.691 -0.447 -2.187; C -2.887 0.054 -0.031; C -1.966 -0.939 -0.760; H -0.668 -1.880 0.608; H -2.830 -2.695 0.209; H -1.977 -3.045 -1.325; H -3.586 -2.271 -1.345; H -1.198 0.537 -2.179; H -2.633 -0.345 -2.746; H -1.042 -1.158 -2.718; H -2.421 1.051 0.013; H -3.080 -0.284 0.999; H -3.853 0.154 -0.550"}}}, "doubts": ["Some of these results are doubtful; see the notes after them."], "notes_on_the_results": {"doubts": ["Free Ga2(NHtBu)2Cl4 has 1 mode under 15 cm⁻¹ in size. Unless it's only a group's turning, such a mode swings too far in the harmonic model, and each may overstate the pressure two to four times."]}, "run_times": ["r²SCAN single point on a molecule, to choose its spin, in VASP, 2 runs (18 to 36 atoms): 64 to 94 s each on 16 vCPUs (AMD EPYC).", "rev-vdW-DF2 relaxation of a crystal and its cell in VASP (72 atoms): 506 s on 16 vCPUs (AMD EPYC).", "rev-vdW-DF2 force constants of a crystal by finite differences in VASP, 2 runs (144 atoms): 3,167 to 3,769 s each on 16 vCPUs (AMD EPYC, Intel Xeon).", "phonons and free energies from the force constants, in Phonopy (72 atoms): 6 s on 4 vCPUs (AMD EPYC).", "single points on a crystal, up to r²SCAN+rVV10, in VASP (72 atoms): 487 s on 16 vCPUs (AMD EPYC).", "single points on a crystal, up to PBE0, in VASP (72 atoms): 3,037 s on 16 vCPUs (AMD EPYC).", "rev-vdW-DF2 single point on a molecule in its crystal's shape, in VASP (36 atoms): 108 s on 16 vCPUs (AMD EPYC).", "a search of a molecule's shapes, with the learned potential OrbMol-v2, 2 runs (18 to 36 atoms): 42 to 47 s each on 8 vCPUs (AMD EPYC).", "rev-vdW-DF2 relaxation of a molecule in VASP, 4 runs (18 to 36 atoms): 198 to 1,216 s each on 16 vCPUs (AMD EPYC, Intel Xeon).", "rev-vdW-DF2 force constants of a molecule by finite differences in VASP, 4 runs (18 to 36 atoms): 1,361 to 2,201 s each on 16 vCPUs (AMD EPYC, Intel Xeon).", "single points on a molecule, up to r²SCAN+rVV10, in VASP, 2 runs (18 to 36 atoms): 246 to 587 s each on 16 vCPUs (AMD EPYC).", "single points on a molecule, up to PBE0, in VASP, 2 runs (18 to 36 atoms): 102 to 325 s each on 16 vCPUs (AMD EPYC)."]}